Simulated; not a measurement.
{"formula": "Ce6Si4S17", "space_group": "P-1", "property": "effective masses", "method": {"name": "r²SCAN without spin–orbit coupling or phonons, as the bare bands' conductivity masses, averaged over each edge's carriers at 300 K", "program": "The DFT code and BoltzTraP2 26.3.1"}, "notes": ["A carrier's mass is the harmonic mean over directions.", "The distance to the next band is the least at one k-point, among the states within 0.1 eV of the edge.", "A density-of-states mass is that of one band with both spins which would hold as many carriers.", "The moments are held in their order, which a real crystal may have lost at 300 K. Another order, even of nearly the same energy, can halve or double a heavy mass.", "Values are capped at 50 mₑ. A heavier mass is only rough, and the interpolation's noise can make it far too light.", "The remaining notes are on the crystal's structure and ground state.", "r²SCAN leaves the 4f electron of trivalent Ce at the Fermi level, which can make an insulator a metal. A partly filled 4f shell has several states in r²SCAN, and a calculation can end in one that is up to 0.1 eV per atom above the lowest.", "Beside the open 4f shell of trivalent Ce, Eu or Yb, the gap in r²SCAN usually opens at the 4f levels, and was 4 to 8 times too narrow in our tests on five oxides.", "r²SCAN can choose the wrong magnetic order, or give one to a crystal that really has none."], "caution": "Some of these results are doubtful; see the notes after them.", "values": {"electron_mass_mₑ": "over 50", "electron_masses_by_direction_mₑ": {"at 2° from b": "over 50", "at 3° from a": "over 50", "normal to the ab plane": "over 50"}, "electron_density_of_states_mass_mₑ": 17, "effective_density_of_conduction_states_at_300_K_per_cm3": 1.8e+21, "conduction_bottom_at": "Γ", "distance_to_the_next_conduction_band_of_its_spin_eV": 0.01, "distance_to_the_conduction_bottom_of_the_other_spin_eV": 0.12, "hole_mass_mₑ": "over 50", "hole_masses_by_direction_mₑ": {"along b": "over 50", "at 4° from a": "over 50", "at 4° from the normal to the ab plane": "over 50"}, "hole_density_of_states_mass_mₑ": 13, "effective_density_of_valence_states_at_300_K_per_cm3": 1.2e+21, "valence_top_at": "Γ", "distance_to_the_next_valence_band_of_its_spin_eV": 0.0, "distance_to_the_valence_top_of_the_other_spin_eV": 0.17}, "structure": {"cell": {"a": 9.004, "b": 10.058, "c": 14.372, "alpha": 82.14, "beta": 86.82, "gamma": 89.3}, "sites": [["Ce", "2i", 0.0209, 0.2692, 0.4591], ["Ce", "2i", 0.0826, 0.5804, 0.1668], ["Ce", "2i", 0.1057, 0.8827, 0.8176], ["Ce", "2i", 0.3311, 0.9124, 0.342], ["Ce", "2i", 0.3686, 0.5671, 0.6759], ["Ce", "2i", 0.4472, 0.2376, 0.0009], ["Si", "2i", 0.231, 0.9384, 0.0985], ["Si", "2i", 0.2488, -0.0021, 0.5842], ["Si", "2i", 0.2513, 0.5589, 0.9241], ["Si", "2i", 0.2741, 0.5586, 0.3938], ["S", "2i", 0.0101, 0.8737, 0.1141], ["S", "2i", 0.0152, 0.9934, 0.6232], ["S", "2i", 0.0424, 0.6474, 0.9524], ["S", "2i", 0.0696, 0.6445, 0.7219], ["S", "2i", 0.1063, 0.7003, 0.3456], ["S", "2i", 0.1861, 0.4819, 0.5314], ["S", "2i", 0.2482, 0.1133, 0.1667], ["S", "2i", 0.2568, 0.3858, 0.8521], ["S", "2i", 0.2945, 0.8072, 0.5408], ["S", "2i", 0.2983, 0.4112, 0.3039], ["S", "2i", 0.3084, 0.1316, 0.4632], ["S", "2i", 0.3212, 0.9814, 0.9572], ["S", "2i", 0.3395, 0.4999, 0.0569], ["S", "2i", 0.3557, 0.0256, 0.7061], ["S", "2i", 0.3666, 0.7839, 0.1657], ["S", "2i", 0.3833, 0.7097, 0.8402], ["S", "2i", 0.4809, 0.6539, 0.3943]], "relaxed_in": "r²SCAN", "starting_structure": "a measured one from the Crystallography Open Database"}, "ground_state": {"method": "r²SCAN", "program": "dft", "energy_above_hull_meV_per_atom": 4, "magnetic_order": "ferrimagnetic", "kind_of_order_is_decided_in_this_method": false}, "notes_on_the_results": {"notes": ["Electrons, whose edge lies at Γ: 460 mₑ at 2° from b, 1100 at 3° from a and 7000 normal to the ab plane, with a harmonic mean of 930. Their density-of-states mass, that of one band with both spins which would hold as many carriers as all their valleys do, is 17.1 mₑ. At the edge's own wavevector, the next band of its spin lies 0.01 eV higher. Among the states within 0.1 eV of the edge, that vertical distance is no smaller. The other spin's edge lies about 0.12 eV higher.", "Holes, whose edge lies at Γ: 260 mₑ along b, 8500 at 4° from a and 17000 at 4° from the normal to the ab plane, with a harmonic mean of 740. Their density-of-states mass, that of one band with both spins which would hold as many carriers as all their valleys do, is 13.0 mₑ. At the edge's own wavevector, the next band of its spin lies 0.02 eV lower. Among the states within 0.1 eV of the edge, that vertical distance falls to zero. The other spin's edge lies about 0.17 eV lower.", "HSE06 puts the valence top in the other spin, so the holes' masses may differ from these.", "The gap of these bands, 0.59 eV, is well under HSE06's, 3.60, so their edges may be other states than the real ones, or have other shapes.", "The conduction band may be cerium's 4f, which r²SCAN misplaces.", "A check of the slopes at some points suggests that the interpolation makes the electrons about 10% too heavy.", "The remaining notes are on the crystal's structure and ground state.", "The magnetic order is undecided, since the lowest states are too close to rank with confidence."], "on_the_method": {"known_error": "We have no test on magnets or on bands as narrow as its electrons' and holes', whose masses depend strongly on the functional, and whose real carriers often hop as small polarons."}}, "run_times": {"this_property": ["r²SCAN single point with band energies, 7 runs (54 atoms, 32 k-points, spin-polarised): from 3.2 min (bands at 1 k-point) to 7.8 min (bands at 160 k-points) on 16 vCPUs (AMD EPYC), summing to 38 min.", "BoltzTraP2, band interpolation and Boltzmann transport (54 atoms, 47 bands, 26 irreducible k-points): 4 s on 4 vCPUs (AMD EPYC).", "Together these used 10 vCPU-hours."]}}